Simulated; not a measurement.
{"formula": "CdFe2O4", "space_group": "Fd-3m", "property": "the gap and the moments in a hybrid functional", "method": {"name": "a hybrid functional, starting from the crystal as relaxed in r²SCAN+U (U = 2.5 eV on Fe)", "program": "dft", "settings": {"hybrid": "PBE0"}, "run_in": "PBE0", "as_run": ["The DFT code calculated the crystal as relaxed in r²SCAN+U, with no atom moved and in its magnetic order, in PBE0, which has 25% exact exchange at every range, with the rest of exchange and correlation from PBE."], "in_general": "Bands and any moments are made self-consistent in the hybrid from the ground state's magnetic order, with atoms held and without spin–orbit coupling. The less a crystal screens, the more exact exchange it needs. In our tests against 125 nonmagnetic solids' measured gaps, HSE06 was mostly nearer where PBE0 gave under 5 eV, which averaged 0.5 too wide. PBE0 was nearer above. Beyond 6.5 eV both fell short. The DFT code gives the levels and the moments, and our own scripts find the band edges among them."}, "notes": ["The DFT code calculated the crystal as relaxed in r²SCAN+U, with no atom moved and in its magnetic order, in PBE0, which has 25% exact exchange at every range, with the rest of exchange and correlation from PBE."], "values": {"band_gap_by_PBE0_in_eV": 4.17}, "structure": {"origin_choice": 2, "cell": {"a": 8.733}, "sites": [["Cd", "8a", 0.125, 0.125, 0.125], ["Fe", "16d", 0.5, 0.5, 0.5], ["O", "32e", 0.2673, 0.2673, 0.2673]], "relaxed_in": "r²SCAN+U (U = 2.5 eV on Fe)", "starting_structure": "a calculated one from the Materials Project"}, "notes_on_the_results": {"notes": ["Band gap (PBE0): 4.17 eV, indirect. The least direct gap is 4.21 eV. That is in the zone of the magnetic cell, which is twice as large as the crystal's primitive cell and folds its bands. r²SCAN+U's own gap is 2.40 eV, and its least direct gap is 2.45 eV.", "Moments in PBE0: Fe 4.07 (4.02 before) μB, with a net moment of 0.00 μB per formula unit."]}, "run_times": {"this_calculation": ["PBE0 single point with band energies (28 atoms, 32 k-points, bands at 3 k-points, spin-polarised): 4.6 min on 16 vCPUs (Intel Xeon)."]}}